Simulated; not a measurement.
{"formula": "MgPd2In", "space_group": "P4/mmm", "property": "plasma frequency and Fermi velocity", "method": {"name": "r²SCAN", "program": "The DFT code and BoltzTraP2 26.3.1", "known_error": "In our tests on 28 metals, its plasma frequencies missed the measured ones by 13% in the median and were mostly too high, most of all in the magnets Fe and FeSn, at 1.7 and 2.6 times the measured."}, "notes": ["BoltzTraP2 interpolated the bands from 696 irreducible k-points. The sums over the Fermi surface are at 300 K, without spin–orbit coupling. The plasma frequency is Drude's, unscreened. All electrons are taken to have one mean free path λ, which isn't calculated. Correlations that make electrons heavier are left out."], "structure": {"cell": {"a": 4.503, "c": 3.277}, "sites": [["Mg", "1a", 0, 0, 0], ["Pd", "2e", 0, 0.5, 0.5], ["In", "1c", 0.5, 0.5, 0]], "relaxed_in": "r²SCAN", "starting_structure": "a calculated one from the Open Quantum Materials Database"}, "values": {"plasma_frequency_eV": 7.33, "rms_fermi_velocity_1e5_m_per_s": 9.86, "resistivity_times_mean_free_path_1e-16_ohm_m2": 9.25, "lowest_plasma_frequency_eV": 7.32, "highest_plasma_frequency_eV": 7.34, "resistivity_times_mean_free_path_along_best_axis_1e-16_ohm_m2": 9.15, "resistivity_times_mean_free_path_along_worst_axis_1e-16_ohm_m2": 9.45}, "ground_state": {"method": "r²SCAN", "program": "dft", "energy_above_hull_meV_per_atom": 12, "magnetic_order": "none"}, "notes_on_the_results": {"notes": ["The plasma frequency is 7.32 eV in the ab plane and 7.34 along c, with a root mean square of 7.33. On their own k-mesh, these sums have 0.35 states per eV and atom at the Fermi level.", "The resistivity times λ is 9.15 × 10⁻¹⁶ Ω m² in the ab plane and 9.45 along c, with a harmonic mean of 9.25.", "The remaining notes are on the crystal's structure and ground state.", "The crystal lies 12 meV per atom above another structure of this formula, one from the Materials Project in space group Fm-3m."]}, "run_times": {"this_property": ["r²SCAN single point with band energies, 5 runs (4 atoms, 648 k-points): from 7 s (bands at 117 k-points) to 29 s (bands at 696 k-points) on 4 vCPUs, summing to 86 s.", "BoltzTraP2, band interpolation and Boltzmann transport, 3 runs (4 atoms, 3 bands): from 10 s (117 irreducible k-points) to 12 s (696 irreducible k-points) on 4 vCPUs (AMD EPYC), summing to 33 s.", "Together these used 7.9 vCPU-minutes."]}}